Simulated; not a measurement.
{"film": "amorphous In–Ga–Zn oxide (In:Ga:Zn = 1:2:1)", "defect": "an added O₂ molecule", "method": "Plane-wave PAW DFT in our DFT code, at the one k-point (¼, ¼, ¼) and at the film's own fixed lattice. r²SCAN found the structures, with the middle of a smooth cutoff at 330 eV in the searches and then at 540 eV. HSE06, DD-PBE0 and HISS are single points at those structures, at 510 eV. DD-PBE0 has 1/ε∞ = 0.287 of exact exchange, by the film's calculated ε∞, and HISS is a double range-separated hybrid. An even number of electrons was relaxed without spin, and then tested for a lower magnetic state in r²SCAN, but not in the hybrids. \"HSE06, relaxed\" is no single point, but has each structure converged again in HSE06. At each charge DFT relaxed starting structures about the site. Where a first round of those gave a form of the wanted sort, with an even number of electrons, a learned potential proposed more. The lowest form of that sort was taken, which needn't be the lowest in the cell. Where hops were searched, it then settled, step by step, into any lower minimum that it reaches with its charge kept, either over less than 0.2 eV or, if that minimum is no hop away, by a way no higher than its lowest hop. The film wasn't annealed about it. The two added O stay bonded: as a molecule at 0, a superoxide at −1 and a peroxide at −2. Unlike other even forms, the molecule was relaxed with spin, as a triplet, and has to keep at least 1.4 of its spin of 2 on its own atoms. Two separate added O may lie lower, and so may the charge −4, as two oxide ions. The first starts lay within about 3.5 Å of the chosen O, and were followed wherever they relaxed to. No dispersion correction was added, which would lower a molecule's energy in the film. Its turning and rattling are treated as harmonic vibrations, which is crude in a wide void. A formation energy has the Fermi level at the same method's conduction edge, counts O from ½O₂ at rest, and has Kumagai and Oba's correction for a charge's images. A level (q/q′) is the Fermi level at which those charges' lowest forms tie. Unless they say otherwise, levels are counted from the same method's conduction edge in the perfect cell, with its atoms at rest, so a positive one is in the band. The valence edge is that cell's highest filled level, and a level under it means that the holes would rather be in the band. Two charges' forms may lie at different places, and what is calculated from both then includes the energy of that move. A site that has no such form, as one that traps nothing, has no value. Two sites that lead to one form count once. Each quantity is over the sites that have it in all the methods shown, if there are at least four, and a method that lacks over a fifth of its sites isn't shown. Any groups are by the metals about the defect's anion, or for a level or a filling about the O that was taken out.", "film's_making": "The film is modelled by 8 cubic, periodic and stoichiometric cells of 171 atoms, with no surface and no hydrogen of their own. A learned potential cooled each from a melt, at 10 K/ps from 1,900 to 700 K, at no pressure. r²SCAN relaxed the cells to zero pressure, though a cube keeps a shear stress of about 1 GPa, and aged them: it put a vacancy (neutral, and +2) or a proton at each O, or a hydride beside each metal atom, relaxed, undid that and relaxed again, and kept any form that was over 0.04 eV lower with no O–O or metal–metal bond. A wider search can still find lower ones. A sputtered or ALD film isn't made so, and its structure may differ.", "known_errors": {"levels": "At 30 sites of ten such defects in three compositions, r²SCAN's search was repeated with up to twice the starts and other random shakes. Of their 55 forms, 51 kept their energy within 0.05 eV. The other four differed by 0.3 to 0.5 eV (20 to 35% of r²SCAN's mean gap), two each way, so a search can miss a lower form. In cells four times as large, relaxed again in r²SCAN at the lower cutoff and with no new search, 55 formation energies moved by 0.13 eV, and 39 levels by 0.12 (root mean squares; both about 9% of that gap). Those of charged added O, of two holes and of two trapped electrons moved by up to 0.5. At the same structures, 16 r²SCAN levels differed in VASP by 0.04 eV, and 47 formation energies by 0.08 (root mean squares; 3 and 6% of that gap). From each method's conduction edge, 27 two-electron levels of added O, and of N, F or Cl in an O's place, lay on average 0.60 eV higher in r²SCAN than in the RPA with G₀W₀'s edge, and 0.42 higher in HSE06 (20 and 14% of G₀W₀'s gap). DD-PBE0's and HISS's differed from the RPA's by 2 and 4% of it (root mean squares)."}, "lab_check": {"levels": "No energy or level of this defect in an amorphous film was compared with a measurement, so those and their trends with composition are unchecked. We found no sound measured energy of a peroxide of In, Ga or Zn. In crystals, the enthalpies of making Li₂O₂, SrO₂ and BaO₂ from their metals' oxides and O₂ were compared with measured ones, at 298 K and with r²SCAN's harmonic modes. HSE06's were too high by 0.29 eV for each added O (a root mean square; 49% of their size), which misses our bar of 0.2 eV, DD-PBE0's by 49%, HISS's by 41% and r²SCAN's by 27%. HSE06's changes between metals were off by 17% of the measured changes, within our bar of 50%. HSE06's gap of amorphous InGaZnO₄ is 21% under measured ones, and DD-PBE0's and HISS's are 8 to 9% over."}, "density_g/cm³": 5.66, "sites": "8 in 8 cells, each an O that was chosen beside its cell's widest void", "of_which_had_their_hops_searched,_and_so_could_settle_lower": 8, "mean_gap_eV": {"r²SCAN": 1.59, "HSE06": 2.73, "DD-PBE0": 3.8, "HISS": 3.67, "HSE06, relaxed": 2.78}, "sites_with_a_form_from_r²SCAN's_search,_by_charge": {"0": 8, "−1": 8, "−2": 8}, "sites_with_both_even_charges,_by_the_stablest_at_the_conduction_edge": {"r²SCAN": {"−2": 7, "−1": 1}, "HSE06": {"−2": 8}, "DD-PBE0": {"−2": 8}, "HISS": {"−2": 8}, "HSE06, relaxed": {"−2": 8}}, "the level (0/−2) from the conduction edge, in eV": {"sites": 8, "mean": {"r²SCAN": -0.45, "DD-PBE0": -1.1, "HISS": -1.09, "HSE06, relaxed": -0.69}, "standard_deviation": {"r²SCAN": 0.18, "HSE06": 0.19, "DD-PBE0": 0.19, "HISS": 0.18, "HSE06, relaxed": 0.18}, "least": {"r²SCAN": -0.71, "HSE06": -0.94, "DD-PBE0": -1.41, "HISS": -1.42, "HSE06, relaxed": -0.96}, "most": {"r²SCAN": -0.21, "HSE06": -0.39, "DD-PBE0": -0.85, "HISS": -0.86, "HSE06, relaxed": -0.42}}, "the level (0/−1) from the conduction edge, in eV": {"sites": 8, "mean": {"r²SCAN": -0.61, "HSE06": -0.84, "DD-PBE0": -1.29, "HISS": -1.26, "HSE06, relaxed": -0.87}, "standard_deviation": {"r²SCAN": 0.27, "HSE06": 0.29, "DD-PBE0": 0.3, "HSE06, relaxed": 0.28}, "least": {"r²SCAN": -1.11, "HSE06": -1.4, "DD-PBE0": -1.87, "HISS": -1.88, "HSE06, relaxed": -1.41}, "most": {"r²SCAN": -0.29, "HSE06": -0.55, "DD-PBE0": -1.0, "HISS": -0.97, "HSE06, relaxed": -0.59}}, "the level (−1/−2) from the conduction edge, in eV": {"sites": 8, "mean": {"r²SCAN": -0.29, "HSE06": -0.47, "DD-PBE0": -0.92, "HISS": -0.92, "HSE06, relaxed": -0.51}, "standard_deviation": {"r²SCAN": 0.28, "HSE06": 0.27, "DD-PBE0": 0.26, "HISS": 0.27, "HSE06, relaxed": 0.26}, "least": {"r²SCAN": -0.87, "HSE06": -0.96, "DD-PBE0": -1.39, "HISS": -1.36, "HSE06, relaxed": -1.0}, "most": {"r²SCAN": 0.0, "HSE06": -0.2, "DD-PBE0": -0.63, "HISS": -0.59, "HSE06, relaxed": -0.25}}, "the correlation energy U, which is the second electron's level less the first's, in eV": {"sites": 8, "mean": {"r²SCAN": 0.31, "HSE06": 0.37, "DD-PBE0": 0.37, "HSE06, relaxed": 0.36}, "standard_deviation": {"r²SCAN": 0.4, "HSE06": 0.41, "HSE06, relaxed": 0.4}, "least": {"r²SCAN": -0.33, "HSE06": -0.2, "DD-PBE0": -0.18, "HISS": -0.2, "HSE06, relaxed": -0.2}, "most": {"r²SCAN": 0.88, "HSE06": 0.93, "DD-PBE0": 0.97, "HISS": 1.05, "HSE06, relaxed": 0.9}}, "the formation energy at charge 0, in eV": {"sites": 8, "mean": {"r²SCAN": 0.47, "HSE06": 0.9, "DD-PBE0": 0.87, "HISS": 0.8, "HSE06, relaxed": 0.88}, "standard_deviation": {"r²SCAN": 0.3, "DD-PBE0": 0.31, "HISS": 0.3, "HSE06, relaxed": 0.31}, "least": {"r²SCAN": 0.2, "HSE06": 0.56, "DD-PBE0": 0.54, "HISS": 0.49, "HSE06, relaxed": 0.55}, "most": {"r²SCAN": 0.99, "HSE06": 1.46, "DD-PBE0": 1.42, "HISS": 1.38, "HSE06, relaxed": 1.43}}, "the formation energy at charge −1, in eV": {"sites": 8, "mean": {"r²SCAN": -0.13, "HSE06": 0.06, "DD-PBE0": -0.42, "HSE06, relaxed": 0.01}, "standard_deviation": {"HSE06, relaxed": 0.33}, "least": {"r²SCAN": -0.82, "HSE06, relaxed": -0.7}, "most": {"r²SCAN": 0.17, "HSE06": 0.42, "DD-PBE0": -0.05, "HISS": -0.06, "HSE06, relaxed": 0.36}}, "the formation energy at charge −2, in eV": {"sites": 8, "mean": {"r²SCAN": -0.42, "HSE06": -0.41, "DD-PBE0": -1.34, "HISS": -1.38, "HSE06, relaxed": -0.5}, "standard_deviation": {"r²SCAN": 0.41, "HSE06": 0.42, "DD-PBE0": 0.42, "HSE06, relaxed": 0.41}, "least": {"r²SCAN": -1.05, "DD-PBE0": -2.09, "HISS": -2.18}, "most": {"r²SCAN": 0.08, "HSE06": 0.12, "DD-PBE0": -0.8, "HISS": -0.84, "HSE06, relaxed": 0.01}}}